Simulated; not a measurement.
{"material": "amorphous Ti₀.₆Al₀.₄O₁.₃₁N₀.₃₃ on monolayer MoS₂", "family": "amorphous insulators on monolayer channels", "design": {"channel": "MoS2", "host": "Ti", "guest": "Al", "share": 0.4, "nitrogen": 0.2}, "what": "one periodic stack of amorphous Ti₀.₆Al₀.₄O₁.₃₁N₀.₃₃ and monolayer MoS₂, with two interfaces", "formula": "Al19Mo12Ti29H8N17O65S24", "method": "A stack is periodic, with one perfect trigonal prismatic sheet of 12 formula units between the two faces of a film of the insulator. The film was melted and quenched alone by the learned potential PET-MAD, with every mass set to 25 u, and four hydrogens on each face, which extra anions balance (two H₂O in an oxide). Restraints kept it within 21 Å, the anions apart, and each hydrogen on an anion near its face. That potential, with D3's dispersion, laid the sheet on the film and set the stack's height. Then r²SCAN+rVV10 relaxed its atoms for up to about eight steps at Γ, and r²SCAN at one other k-point lined up the sheet and the film's middle by the potentials at their atoms. The insulator's edges are medians over 6 cells of the glass alone, which PET-MAD quenched and r²SCAN relaxed. They are from PBE0 with 1/ε∞ of exact exchange, in one snapshot of PET-MAD's zero-point and 300 K vibrations. The sheet is cut from the 2H crystal, as r²SCAN+rVV10 relaxes that. Its edges are the free sheet's in HSE06, each moved as spin–orbit coupling moves r²SCAN's. The code is our DFT code, but for the crystal, the spin–orbit shifts and the glass's ε∞, which are VASP's.", "check_against_measurements": {"summary": "This method failed its check, against 20 barriers for holes by photoemission on MoS₂ and WS₂ of one or more layers. A change of insulator was 1.31 eV off (root mean square), where 0.5 was allowed and predicting no change gives 1.28. The values were 1.0 eV off, and the worst, one each of TiO₂ and ZnO, 2.5 eV. Three changes of channel on silica were 0.95 eV off, against 0.57. Six conduction edges by internal photoemission were from 0.4 eV too low to 1.4 eV too high. These figures are from before hydrogen was tethered to the anions in the melt. The channel's gap, which the barrier for electrons subtracts, is unchecked, as are the density, the permittivity and the bonds.", "properties": {}}, "caveats": ["The barriers rest on the dipoles of the film's faces, which the potential and the assumed amount of hydrogen set, and the standard errors leave that out. The potential feels no long-range field, and nothing keeps a film unpolarised. So a stack's barriers are for the film's middle, between faces whose own can differ by 2 eV. An insulator that is grown on a sheet may meet it quite differently, and its screening of the sheet's gap isn't included.", "A stack has a gap if r²SCAN gives it over 0.3 eV at its one k-point. The others are averaged in, and the mean is unsound if they are the majority.", "By our own rule, a cell is partly crystallised if its cations' strongest Bragg peak is over half a perfect crystal's. Glassy ones have 0.15 to 0.4 of it, and some lie between.", "The hybrid's gaps of these glasses can miss those of real films by about 2 eV either way. Silica's is 9.9 eV against a measured 8.9 (Afanas'ev and Stesmans, 2000).", "The quick quench leaves defects in some films, such as molecules of water, or silicon with under four anions."], "against_photoemission": "This very pair wasn't compared. In the check's TiO₂ on monolayer MoS₂, the barrier for holes is within 0.1 eV of one group's measured value. In the check's TiO₂ on multilayer MoS₂, the barrier for holes is 2.49 eV above one group's measured value. Those two groups' measurements conflict by about 2.5 eV, once the calculated change with thickness is allowed for. Nitrogen moves the valence edge, and this design may miss by another amount.", "this_stack": {"electron_barrier_ev": 0.482, "hole_barrier_ev": 1.539, "r2scan_gap_at_one_k_point_ev": 1.296}, "mean_of_all_stacks": {"electron_barrier_ev": 0.739, "hole_barrier_ev": 1.278, "percent_with_a_gap": 100.0}, "partly_crystallised": false, "strongest_bragg_peak_of_the_cations": 0.27, "closest_pair_across_without_hydrogen": {"atoms": "S–O", "angstrom": 2.95}, "hydrogens_on_no_anion": 0, "oxygens_with_two_or_more_hydrogens": 0, "quench_ps": 14.4, "structure_from_learned_potential": {"lattice_angstrom": [[11.0, 0.0, 0.0], [-5.5, 9.526, 0.0], [0.0, 0.0, 24.488]], "sites_fractional": [["Mo", 0.1485, 0.6702, 0.0602], ["S", 0.817, 0.3387, 0.9969], ["S", 0.8174, 0.3395, 0.1238], ["Mo", 0.3155, 0.0068, 0.0602], ["S", 0.983, 0.6718, 0.9966], ["S", 0.9831, 0.6719, 0.1239], ["Mo", 0.1492, 0.1712, 0.0606], ["S", 0.8162, 0.8383, 0.9973], ["S", 0.8171, 0.8386, 0.1243], ["Mo", 0.3163, 0.5046, 0.061], ["S", 0.9825, 0.1708, 0.9972], ["S", 0.9829, 0.1717, 0.1245], ["Mo", 0.4835, 0.8382, 0.0607], ["S", 0.1496, 0.5027, 0.9976], ["S", 0.1493, 0.5048, 0.1243], ["Mo", 0.483, 0.3385, 0.0608], ["S", 0.1492, 0.0056, 0.9965], ["S", 0.1491, 0.0054, 0.1241], ["Mo", 0.6499, 0.6715, 0.0609], ["S", 0.3166, 0.3384, 0.9974], ["S", 0.316, 0.3378, 0.1243], ["Mo", 0.8166, 0.0048, 0.0609], ["S", 0.4831, 0.6712, 0.9975], ["S", 0.4831, 0.6718, 0.1243], ["Mo", 0.6492, 0.1719, 0.0606], ["S", 0.3178, 0.8408, 0.9982], ["S", 0.314, 0.8386, 0.1223], ["Mo", 0.8171, 0.5055, 0.0603], ["S", 0.4831, 0.1729, 0.9967], ["S", 0.4814, 0.1714, 0.1238], ["Mo", 0.9835, 0.8385, 0.0604], ["S", 0.6497, 0.5053, 0.9972], ["S", 0.6506, 0.5051, 0.1242], ["Mo", 0.9833, 0.3378, 0.0606], ["S", 0.6501, 0.0048, 0.9972], ["S", 0.6496, 0.0058, 0.1242], ["Ti", 0.2926, 0.8331, 0.5958], ["Al", 0.3883, 0.8195, 0.7272], ["O", 0.9114, 0.5182, 0.5364], ["O", 0.2514, 0.4078, 0.2999], ["O", 0.9994, 0.4577, 0.3907], ["N", 0.1763, 0.5219, 0.4994], ["Ti", 0.561, 0.1389, 0.589], ["O", 0.7473, 0.4048, 0.7239], ["Al", 0.4574, 0.1615, 0.8122], ["Ti", 0.8202, 0.7888, 0.3489], ["Ti", 0.78, 0.2038, 0.4781], ["O", 0.7295, 0.0417, 0.2632], ["O", 0.5159, 0.1248, 0.3116], ["Ti", 0.442, 0.6355, 0.6297], ["O", 0.0125, 0.5137, 0.6538], ["O", 0.351, 0.3006, 0.694], ["O", 0.3268, 0.4079, 0.7811], ["Ti", 0.6493, 0.9245, 0.6758], ["O", 0.8094, 0.9538, 0.3554], ["O", 0.5316, 0.8395, 0.3769], ["O", 0.0117, 0.6519, 0.7449], ["O", 0.8234, 0.0269, 0.5465], ["O", 0.4774, 0.1667, 0.7378], ["O", 0.6037, 0.4612, 0.4797], ["O", 0.1157, 0.483, 0.754], ["N", 0.5298, 0.6939, 0.503], ["N", 0.8454, 0.243, 0.7204], ["N", 0.245, 0.1282, 0.3469], ["O", 0.472, 0.3846, 0.3843], ["Ti", 0.7085, 0.4, 0.5243], ["O", 0.7179, 0.6437, 0.4018], ["N", 0.3136, 0.6738, 0.5867], ["O", 0.2985, 0.7484, 0.7878], ["N", 0.0489, 0.1567, 0.6509], ["Ti", 0.8263, 0.3351, 0.3662], ["Ti", 0.1442, 0.4779, 0.3204], ["O", 0.4443, 0.1201, 0.4217], ["Al", 0.5943, 0.2947, 0.2785], ["O", 0.9021, 0.4626, 0.8143], ["Ti", 0.899, 0.6725, 0.5779], ["Ti", 0.6468, 0.1718, 0.7059], ["Ti", 0.9411, 0.4358, 0.7212], ["O", 0.6242, 0.017, 0.4681], ["Ti", 0.1182, 0.5863, 0.8194], ["O", 0.5983, 0.3276, 0.8327], ["N", 0.9377, 0.3173, 0.3021], ["Al", 0.3771, 0.1567, 0.6717], ["N", 0.2524, 0.692, 0.8882], ["O", 0.5503, 0.553, 0.6553], ["O", 0.5986, 0.504, 0.7439], ["O", 0.2903, 0.1426, 0.8192], ["O", 0.2569, 0.5723, 0.3858], ["O", 0.9597, 0.2556, 0.4765], ["Al", 0.3033, 0.851, 0.8467], ["Ti", 0.9742, 0.7592, 0.795], ["O", 0.3576, 0.4654, 0.576], ["N", 0.4327, 0.8798, 0.2432], ["Al", 0.9452, 0.1545, 0.7136], ["N", 0.0646, 0.1879, 0.7707], ["O", 0.6048, 0.8176, 0.6053], ["O", 0.1491, 0.2948, 0.3996], ["Ti", 0.2326, 0.1921, 0.7608], ["O", 0.7456, 0.2476, 0.5478], ["O", 0.3401, 0.8282, 0.4574], ["N", 0.0047, 0.8429, 0.6313], ["Al", 0.1688, 0.1489, 0.4131], ["O", 0.2001, 0.9331, 0.2564], ["Al", 0.3483, 0.5822, 0.5276], ["O", 0.0747, 0.3466, 0.5873], ["Ti", 0.2706, 0.1306, 0.5376], ["Al", 0.1542, 0.3704, 0.7938], ["Ti", 0.6765, 0.6625, 0.4753], ["O", 0.206, 0.0479, 0.7048], ["O", 0.4906, 0.9484, 0.552], ["O", 0.7492, 0.8835, 0.4587], ["Ti", 0.9227, 0.9467, 0.498], ["Ti", 0.0584, 0.7136, 0.6685], ["O", 0.8043, 0.6442, 0.8245], ["Ti", 0.7085, 0.4705, 0.7923], ["Ti", 0.0181, 0.969, 0.6811], ["O", 0.2649, 0.963, 0.5264], ["N", 0.4956, 0.3865, 0.282], ["N", 0.4503, 0.0208, 0.8517], ["O", 0.2576, 0.7983, 0.6765], ["O", 0.8239, 0.9688, 0.6977], ["N", 0.1006, 0.7138, 0.5862], ["O", 0.776, 0.1527, 0.3863], ["O", 0.1799, 0.6334, 0.2839], ["Ti", 0.1054, 0.4109, 0.4385], ["O", 0.8428, 0.6117, 0.6558], ["O", 0.6949, 0.4963, 0.5807], ["N", 0.5652, 0.9837, 0.7288], ["O", 0.4782, 0.7366, 0.6968], ["O", 0.03, 0.993, 0.4387], ["O", 0.2997, 0.8733, 0.3486], ["Al", 0.9808, 0.1583, 0.5811], ["O", 0.6728, 0.0896, 0.637], ["Al", 0.5845, 0.0648, 0.2554], ["O", 0.6448, 0.2291, 0.2252], ["Ti", 0.8808, 0.1066, 0.3036], ["Al", 0.2527, 0.8183, 0.2776], ["O", 0.1172, 0.7876, 0.8416], ["O", 0.2967, 0.4864, 0.6758], ["O", 0.2956, 0.2237, 0.4689], ["Al", 0.4309, 0.4751, 0.7211], ["O", 0.122, 0.442, 0.8523], ["O", 0.9932, 0.8407, 0.3328], ["O", 0.0085, 0.071, 0.2751], ["Al", 0.4752, 0.2963, 0.4474], ["Ti", 0.6655, 0.4762, 0.6659], ["O", 0.7067, 0.6623, 0.3012], ["O", 0.969, 0.8797, 0.7505], ["N", 0.5037, 0.2061, 0.5239], ["O", 0.7187, 0.404, 0.3326], ["Ti", 0.43, 0.0074, 0.4845], ["Ti", 0.6233, 0.8805, 0.5314], ["O", 0.0786, 0.0935, 0.5408], ["Al", 0.3697, 0.0605, 0.355], ["Al", 0.1113, 0.9944, 0.2966], ["Al", 0.6925, 0.9643, 0.4052], ["N", 0.8442, 0.7539, 0.5193], ["Ti", 0.2349, 0.3323, 0.6302], ["Al", 0.6243, 0.5064, 0.3422], ["O", 0.3072, 0.2069, 0.6043], ["O", 0.3916, 0.0289, 0.6273], ["O", 0.5788, 0.2727, 0.6451], ["Al", 0.339, 0.322, 0.3276], ["Ti", 0.3523, 0.764, 0.3919], ["O", 0.752, 0.3375, 0.4466], ["Ti", 0.0841, 0.5257, 0.5671], ["H", 0.4702, 0.8144, 0.253], ["H", 0.908, 0.3317, 0.2639], ["H", 0.4123, 0.8624, 0.2023], ["H", 0.4932, 0.4367, 0.2476], ["H", 0.3104, 0.6457, 0.8953], ["H", 0.5418, 0.0241, 0.8606], ["H", 0.1896, 0.6724, 0.921], ["H", 0.8775, 0.3805, 0.8362]]}, "structure_after_r2scan": {"lattice_angstrom": [[11.0, 0.0, 0.0], [-5.5, 9.526, 0.0], [0.0, 0.0, 24.488]], "sites_fractional": [["Mo", 0.1149, 0.7064, 0.0592], ["S", 0.7823, 0.3731, 0.9949], ["S", 0.7818, 0.3741, 0.1226], ["Mo", 0.2824, 0.0413, 0.0587], ["S", 0.9494, 0.7072, 0.995], ["S", 0.9488, 0.7066, 0.1229], ["Mo", 0.1155, 0.2067, 0.0593], ["S", 0.7828, 0.8733, 0.9954], ["S", 0.7832, 0.8735, 0.1233], ["Mo", 0.2822, 0.5395, 0.0594], ["S", 0.9485, 0.2061, 0.9956], ["S", 0.9485, 0.2059, 0.1235], ["Mo", 0.4489, 0.8732, 0.0586], ["S", 0.1132, 0.5375, 0.9967], ["S", 0.1149, 0.5396, 0.1233], ["Mo", 0.4489, 0.3733, 0.059], ["S", 0.1155, 0.0408, 0.9951], ["S", 0.1163, 0.0405, 0.1231], ["Mo", 0.6167, 0.7069, 0.0594], ["S", 0.282, 0.3733, 0.9953], ["S", 0.2824, 0.3731, 0.1231], ["Mo", 0.7825, 0.0395, 0.0593], ["S", 0.4503, 0.7062, 0.9958], ["S", 0.4493, 0.7066, 0.1228], ["Mo", 0.6155, 0.2072, 0.0589], ["S", 0.2818, 0.8741, 0.9951], ["S", 0.2815, 0.874, 0.1219], ["Mo", 0.7828, 0.5402, 0.0587], ["S", 0.4492, 0.2075, 0.9948], ["S", 0.449, 0.207, 0.1228], ["Mo", 0.9496, 0.8737, 0.0592], ["S", 0.6157, 0.5402, 0.9952], ["S", 0.6162, 0.5396, 0.1229], ["Mo", 0.9474, 0.372, 0.0596], ["S", 0.6162, 0.0402, 0.9951], ["S", 0.6154, 0.04, 0.1222], ["Ti", 0.2987, 0.8228, 0.5971], ["Al", 0.3975, 0.8121, 0.7271], ["O", 0.9223, 0.5107, 0.5363], ["O", 0.2596, 0.399, 0.3011], ["O", 0.0053, 0.446, 0.3902], ["N", 0.1844, 0.5116, 0.4999], ["Ti", 0.5705, 0.1288, 0.5888], ["O", 0.7571, 0.3973, 0.7241], ["Al", 0.4669, 0.154, 0.8127], ["Ti", 0.8294, 0.7763, 0.3495], ["Ti", 0.7879, 0.191, 0.4789], ["O", 0.731, 0.0291, 0.2637], ["O", 0.5234, 0.1161, 0.3111], ["Ti", 0.4526, 0.6261, 0.6302], ["O", 0.0206, 0.5076, 0.6565], ["O", 0.3627, 0.2941, 0.694], ["O", 0.3362, 0.3994, 0.7819], ["Ti", 0.6593, 0.9169, 0.6757], ["O", 0.8101, 0.9359, 0.3557], ["O", 0.5349, 0.8241, 0.3776], ["O", 0.0233, 0.6457, 0.7474], ["O", 0.8329, 0.0209, 0.5456], ["O", 0.4879, 0.1592, 0.7383], ["O", 0.6152, 0.4525, 0.4814], ["O", 0.1269, 0.4757, 0.7557], ["N", 0.5383, 0.6845, 0.5039], ["N", 0.854, 0.235, 0.722], ["N", 0.2536, 0.1195, 0.3475], ["O", 0.482, 0.3739, 0.386], ["Ti", 0.724, 0.3926, 0.5244], ["O", 0.7251, 0.6317, 0.4021], ["N", 0.3208, 0.664, 0.5868], ["O", 0.307, 0.7438, 0.7873], ["N", 0.0559, 0.1476, 0.6509], ["Ti", 0.8333, 0.321, 0.3652], ["Ti", 0.15, 0.4662, 0.3213], ["O", 0.4533, 0.1097, 0.4223], ["Al", 0.602, 0.286, 0.2779], ["O", 0.9109, 0.4535, 0.8147], ["Ti", 0.9069, 0.6646, 0.5795], ["Ti", 0.6566, 0.1648, 0.706], ["Ti", 0.9503, 0.4273, 0.7241], ["O", 0.6313, 0.0048, 0.4678], ["Ti", 0.1316, 0.5803, 0.8209], ["O", 0.6061, 0.3217, 0.833], ["N", 0.9439, 0.305, 0.302], ["Al", 0.3881, 0.1493, 0.6717], ["N", 0.2827, 0.6858, 0.8864], ["O", 0.5605, 0.5467, 0.655], ["O", 0.6087, 0.496, 0.743], ["O", 0.2978, 0.1318, 0.8189], ["O", 0.2618, 0.5594, 0.3869], ["O", 0.9682, 0.2461, 0.4761], ["Al", 0.3161, 0.8436, 0.8482], ["Ti", 0.9871, 0.7531, 0.7973], ["O", 0.3651, 0.4552, 0.577], ["N", 0.4313, 0.872, 0.2393], ["Al", 0.9536, 0.146, 0.7143], ["N", 0.0756, 0.1812, 0.7704], ["O", 0.6137, 0.8099, 0.6057], ["O", 0.159, 0.2862, 0.4002], ["Ti", 0.2434, 0.1848, 0.7605], ["O", 0.7545, 0.2387, 0.5482], ["O", 0.3476, 0.8166, 0.4559], ["N", 0.0156, 0.8361, 0.6314], ["Al", 0.1781, 0.1405, 0.414], ["O", 0.1995, 0.9217, 0.2558], ["Al", 0.3568, 0.5717, 0.5282], ["O", 0.0842, 0.339, 0.588], ["Ti", 0.2831, 0.121, 0.5384], ["Al", 0.1636, 0.3613, 0.7956], ["Ti", 0.6854, 0.6521, 0.476], ["O", 0.2171, 0.0424, 0.7044], ["O", 0.4997, 0.9398, 0.5521], ["O", 0.7572, 0.8721, 0.4596], ["Ti", 0.9325, 0.9393, 0.4988], ["Ti", 0.0657, 0.7034, 0.6709], ["O", 0.8145, 0.6383, 0.8235], ["Ti", 0.7184, 0.4629, 0.7924], ["Ti", 0.0281, 0.961, 0.6817], ["O", 0.2714, 0.9501, 0.5264], ["N", 0.5044, 0.3794, 0.2832], ["N", 0.4614, 0.015, 0.8526], ["O", 0.2652, 0.79, 0.6771], ["O", 0.8335, 0.961, 0.6988], ["N", 0.1071, 0.7031, 0.5877], ["O", 0.7844, 0.1375, 0.3852], ["O", 0.1881, 0.6264, 0.2873], ["Ti", 0.1145, 0.4025, 0.4386], ["O", 0.8525, 0.6082, 0.6581], ["O", 0.7088, 0.4869, 0.5824], ["N", 0.5738, 0.9756, 0.728], ["O", 0.4868, 0.7298, 0.6966], ["O", 0.0369, 0.9854, 0.4388], ["O", 0.3081, 0.8679, 0.3476], ["Al", 0.9909, 0.1509, 0.5808], ["O", 0.6841, 0.0827, 0.6377], ["Al", 0.5881, 0.0545, 0.2537], ["O", 0.6493, 0.2191, 0.224], ["Ti", 0.8802, 0.0919, 0.3054], ["Al", 0.2555, 0.81, 0.2776], ["O", 0.1271, 0.7717, 0.8449], ["O", 0.3072, 0.4783, 0.6768], ["O", 0.3047, 0.2131, 0.4696], ["Al", 0.4405, 0.4673, 0.7221], ["O", 0.129, 0.4327, 0.8537], ["O", 0.0051, 0.8321, 0.3363], ["O", 0.0106, 0.059, 0.2781], ["Al", 0.4859, 0.2854, 0.4494], ["Ti", 0.6756, 0.4678, 0.6659], ["O", 0.7208, 0.6497, 0.3013], ["O", 0.9852, 0.8745, 0.7517], ["N", 0.5096, 0.1949, 0.5243], ["O", 0.7268, 0.392, 0.3329], ["Ti", 0.4359, 0.994, 0.4846], ["Ti", 0.6327, 0.8708, 0.5318], ["O", 0.0874, 0.0845, 0.5412], ["Al", 0.3797, 0.0536, 0.3557], ["Al", 0.1168, 0.9852, 0.2981], ["Al", 0.6964, 0.9487, 0.4057], ["N", 0.8511, 0.7446, 0.5206], ["Ti", 0.244, 0.3223, 0.6313], ["Al", 0.6332, 0.4954, 0.3434], ["O", 0.3144, 0.197, 0.6053], ["O", 0.4, 0.02, 0.6271], ["O", 0.5859, 0.2619, 0.6456], ["Al", 0.3481, 0.314, 0.3293], ["Ti", 0.3546, 0.7523, 0.3896], ["O", 0.7588, 0.3237, 0.4474], ["Ti", 0.0966, 0.519, 0.5677], ["H", 0.4658, 0.8019, 0.2435], ["H", 0.9151, 0.3181, 0.2635], ["H", 0.4058, 0.8659, 0.1989], ["H", 0.5024, 0.4314, 0.2493], ["H", 0.3489, 0.6469, 0.886], ["H", 0.5519, 0.0208, 0.8652], ["H", 0.227, 0.6524, 0.9216], ["H", 0.8853, 0.3713, 0.8368]]}, "definitions": "The barrier for holes is the channel's valence edge less the insulator's, and that for electrons is the insulator's conduction edge less the channel's. By our own rule, the glass's valence edge passes over one filled level for every 20 anions, which in oxides usually puts it 0.2 to 0.7 eV under the highest, and with nitrogen can put it further. Its conduction edge passes over up to as many empty levels that are spread over fewer than ten atoms.", "run_times": ["r²SCAN and HSE06 on the channel in our DFT code, 2 runs (3 to 12 atoms): 8 to 30 s each on 16 vCPUs (AMD EPYC, Intel Xeon).", "melt, quench and vibrations of the glass with PET-MAD, 6 runs (113 atoms): 2,168 to 2,522 s each on 4 vCPUs (AMD EPYC).", "r²SCAN relaxation of the glass in our DFT code, 6 runs (113 atoms): 167 to 405 s each on 16 vCPUs (AMD EPYC).", "levels of the glass in our DFT code, once with HSE06 and twice with dielectric-dependent PBE0, 6 runs (113 atoms): 257 to 514 s each on 16 vCPUs (AMD EPYC).", "melt and quench of the film with PET-MAD, 16 runs (138 atoms): 1,453 to 4,272 s each on 4 vCPUs (AMD EPYC, Intel Xeon).", "relaxation of the sheet on the film with PET-MAD and D3, 16 runs (174 atoms): 277 to 660 s each on 4 vCPUs (AMD EPYC, Intel Xeon).", "r²SCAN+rVV10 relaxation of the stack in our DFT code, 16 runs (174 atoms): 69 to 223 s each on 16 vCPUs (AMD EPYC, Intel Xeon)."]}